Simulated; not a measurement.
{"formula": "CaFe3Si2", "space_group": "P6_3/mmc", "property": "electric field gradients and quadrupole couplings", "method": {"name": "r²SCAN", "program": "dft", "known_error": "In our tests on 74 crystals, none a known magnet or with a U, 83 quadrupole couplings lay typically 10% from the measured ones, but small ones can be far off, and in four salts with nearly degenerate d orbitals Fe's Mössbauer splittings were mostly 1.6 to 3 times too large."}, "notes": ["The gradients are for atoms at rest. Vzz is the tensor's principal value of largest size. A coupling is the size of eQVzz/h, for the isotope's tabulated quadrupole moment Q (Stone, IAEA, INDC(NDS)-0833, 2021). A site's number counts its element's sites in the structure's order.", "The gradients are those of the magnetic state, whose order, uneven filling of the orbitals or slight distortion can give a site a gradient or an asymmetry that the structure's symmetry forbids. Where it makes a site's atoms differ, the largest is given. An NQR line leaves out the hyperfine field of that order, which would split it.", "The remaining notes are on the crystal's structure and ground state.", "r²SCAN puts the magnetic metals Cr, Fe and Co too low in energy beside many of their compounds, so one that has been made can seem unstable, most of all where that element is among its competing phases.", "r²SCAN can give a metal moments that are too large, or that the real one lacks, and can choose the wrong order."], "caution": "Some of these results are doubtful; see the notes after them.", "values": {"sites": {"Ca": {"Vzz_1e21_V_per_m2": -1.33, "asymmetry": 0.0, "Vzz_axis": "along c", "isotope": "43Ca", "quadrupole_coupling_size_MHz": 1.31, "highest_NQR_line_MHz": 0.281}, "Fe1": {"Vzz_1e21_V_per_m2": 5.26, "asymmetry": 0.0}, "Fe2": {"Vzz_1e21_V_per_m2": 0.58, "asymmetry": 0.0}, "Si": {"Vzz_1e21_V_per_m2": 0.87, "asymmetry": 0.0}}}, "structure": {"cell": {"a": 3.957, "c": 13.901}, "sites": [["Ca", "2b", 0, 0, 0.25], ["Fe", "2a", 0, 0, 0], ["Fe", "4f", "1/3", "2/3", 0.068], ["Si", "4f", "1/3", "2/3", 0.6001]], "relaxed_in": "r²SCAN", "starting_structure": "a calculated one from the Alexandria database"}, "ground_state": {"method": "r²SCAN", "program": "dft", "energy_above_hull_meV_per_atom": 16, "magnetic_order": "ferromagnetic", "kind_of_order_is_decided_in_this_method": false}, "notes_on_the_results": {"notes": ["At Fe1, Fe2 and Si, a coarser mesh of k-points may change the gradient by up to a quarter, or by 0.04 × 10²¹ V/m² where it is small.", "The remaining notes are on the crystal's structure and ground state.", "The magnetic order is undecided, since the lowest states are too close to rank with confidence."]}, "run_times": {"this_property": ["r²SCAN single point with electric field gradients, 2 runs (12 atoms, spin-polarised): 25 s (676 k-points) and 32 s (1,280 k-points) on 16 vCPUs (AMD EPYC)."]}}